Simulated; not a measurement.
{"formula": "CsUO3Br", "space_group": "P2_1/m", "property": "relaxed structure and formation energy", "method": {"name": "r²SCAN+rVV10", "program": "dft", "known_error": "On compounds of Pa to Cm in our tests, with or without rVV10, it missed over 50 measured formation enthalpies by 0.07 to 0.08 eV per atom and 147 volumes by 2.2% on average. Its competing phases and elements may have used any of our builds. Put on one zero, their energies agreed within 0.13 meV per atom in nine of ten, but about one magnetic run in fifty ended in another state."}, "notes": ["A learned potential took the relaxation's first steps, and DFT finished it. No distortion of lower symmetry was looked for, except any that an order of spins or orbitals brings, so the crystal may be unstable against one.", "The values with spin–orbit coupling rest on a further run, with no atom moved. All the others leave it out. With Pa to Cm we haven't tested the coupling's effect on the formation energy against measurement, and it can differ much between functionals and between programs.", "The hull is built from a list of measured and predicted phases of these elements, in the same method. Most of those were relaxed by a learned potential and then loosely by DFT, which in a few left the potential's cell as it was.", "In our tests the cohesive energies of Th to Cm missed by up to 1 eV per atom.", "A label such as O1 counts that element's sites, in the structure's order.", "The formation energy is relative to bcc Cs, α-U, O₂ molecules and solid Br₂.", "Our list of phases has no other structure of this formula, so none was compared.", "Uranium has no stable isotope, so this crystal is radioactive.", "Where empty 5f levels set the gap, that in r²SCAN+rVV10 can be far narrower than a hybrid functional's, and we haven't tested it against measurement.", "With spin–orbit coupling a gap in r²SCAN+rVV10 is usually too narrow, so it needn't be nearer the real one than the gap without."], "structure": {"cell": {"a": 7.74, "b": 4.164, "c": 9.019, "beta": 104.52}, "sites": [["Cs", "2e", 0.1364, 0.25, 0.2365], ["U", "2e", 0.3897, 0.25, 0.8343], ["O", "2e", 0.1766, 0.25, 0.8875], ["O", "2e", 0.5502, 0.25, 0.0815], ["O", "2e", 0.5917, 0.25, 0.7677], ["Br", "2e", 0.7671, 0.25, 0.4187]], "relaxed_in": "r²SCAN+rVV10", "before_relaxation": {"source": "a calculated one, made by putting other elements into a structure from the Materials Project or the Crystallography Open Database and relaxing it with the learned potential PET-OMat", "space_group": "P2_1/m", "cell": {"a": 7.978, "b": 4.192, "c": 9.38, "beta": 104.87}, "sites": [["Cs", "2e", 0.1441, 0.25, 0.2454], ["U", "2e", 0.3898, 0.25, 0.8406], ["O", "2e", 0.1797, 0.25, 0.8908], ["O", "2e", 0.5502, 0.25, 0.0776], ["O", "2e", 0.5848, 0.25, 0.7697], ["Br", "2e", 0.7707, 0.25, 0.404]]}}, "values": {"formation_energy_eV_per_atom": -2.856, "energy_above_hull_meV_per_atom": 0, "cohesive_energy_eV_per_atom": 5.66, "band_gap_eV": 2.12, "gap_is_direct": true, "least_direct_gap_eV": 2.12, "density_g_per_cm3": 5.89, "volume_Å3_per_atom": 23.45, "magnetic_order": "none", "formation_energy_with_spin_orbit_eV_per_atom": -2.878, "band_gap_with_spin_orbit_eV": 1.65, "least_direct_gap_with_spin_orbit_eV": 1.65, "dimensions_of_bonding": 3, "is_polar": false, "nearest_neighbours_Å": {"U–O": 1.81, "Cs–O": 2.97, "O–Br": 3.08}, "neighbours": {"Cs": "5 O (2 at 2.97, 2 at 3.18 and 1 at 3.24 Å) and 3 Br (1 at 3.64 and 2 at 3.66 Å) [1 more O at 3.80 Å]", "U": "5 O (2 at 1.81 to 1.83 and 3 at 2.23 to 2.26 Å, the nearest two 176° apart) and 2 Br at 3.10 Å [distorted UO₅Br₂ pentagonal bipyramid]", "O1": "1 U at 1.83 Å and 3 Cs (2 at 3.18 and 1 at 3.24 Å)", "O2": "3 U (2 at 2.23 and 1 at 2.26 Å)", "O3": "1 U at 1.81 Å and 2 Cs at 2.97 Å", "Br": "1 O at 3.08 Å, 2 U at 3.10 Å and 3 Cs (1 at 3.64 and 2 at 3.66 Å)"}, "shortest_distances_of_other_pairs_Å": {"U–U": 3.69}, "lowest_mixture_of_other_formulas": [{"formula": "UO3", "space_group": "P2_12_12_1", "share_of_atoms": 0.667, "formation_energy_eV_per_atom": -3.24, "structure_is_from": "the Materials Project"}, {"formula": "CsBr", "space_group": "Pm-3m", "share_of_atoms": 0.333, "formation_energy_eV_per_atom": -2.06, "structure_is_from": "the Materials Project"}], "energy_above_that_mixture_meV_per_atom": -9}, "notes_on_the_results": {"notes": ["Through its 5 O and 2 Br, U shares edges with 4 U. That count leaves out Cs.", "The relaxed crystal is itself among the listed phases, one from our own calculations.", "No moments survive from a start with parallel spins.", "The band gap is direct, at the zone-boundary point k = (0, 0, 0.5). The conduction bands are as low at the zone-boundary point k = (0.5, 0, −0.5), to within 0.01 eV. Here k is in the reciprocal axes of the conventional cell."]}, "run_times": {"relaxation_and_ground_state": ["The learned potential PET-OMat, first guess at the structure, which DFT may not use (12 atoms): 9 s on 4 vCPUs (AMD EPYC).", "r²SCAN+rVV10 single point, 2 runs (12 atoms): 12 s (24 k-points) and 22 s (36 k-points, spin-polarised) on 4 vCPUs (AMD EPYC).", "r²SCAN+rVV10 single point (12 atoms, 144 k-points): 8 s on 16 vCPUs (AMD EPYC).", "r²SCAN+rVV10 relaxation (12 atoms, 36 k-points, 8 steps): 44 s on 16 vCPUs (AMD EPYC).", "r²SCAN+rVV10 single point with band energies (12 atoms, 36 k-points, bands at 97 k-points): 9 s on 16 vCPUs (AMD EPYC).", "r²SCAN+rVV10 single point with band energies (12 atoms, 36 k-points, bands at 21 k-points): 9 s on 4 vCPUs (AMD EPYC).", "r²SCAN+rVV10+SOC single point with band energies, 2 runs (12 atoms, 24 k-points): 9 s (bands at 13 k-points) and 11 s (with a search for the band edges over many further k-points) on 16 vCPUs (AMD EPYC).", "Together these used 25 vCPU-minutes."]}}